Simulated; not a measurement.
{"series": "He crossing amorphous mononitrides", "what_changes": "the metal", "about": "These values are gathered from the members' own records, and the series may have further members that aren't given here. A pair of members is compared in the methods that have both. The methods disagree on it if two put it in opposite orders, each by more than any stated margin, and it's otherwise too close to tell if one is within that margin. Signs are counted likewise. A percentage is null where the mean size is within the margin. Agreement between methods doesn't show that they're right.", "quantities": [{"quantity": "the solution energy at a cell's lowest site, from the element's gas (or diamond, or α-boron), in eV", "methods_and_checks": ["Plane-wave PAW DFT in VASP 6.6.1, as means over periodic cells of 100 to 120 atoms that learned potentials quenched. The learned potential PET-MAD-S 1.6 mapped the guest's sites and hops. r²SCAN chose among them, and relaxed the lowest site and the highest saddle. PBEsol and RPBE are single points on those structures, scaled to their own volumes of the host, and may themselves prefer others. No value includes vibrations, and the search can miss a lower site or chain. Between the cells of one glass, the activation energy of diffusion has a standard deviation of about 15%. The solution energy's is 0.06 eV for H in alloys and 0.2 eV in nitrides and carbides (of a typical 0.4 eV), 0.2 to 0.3 eV for N, O and F (about 10%), 0.3 to 0.4 eV for B, C and Cl (35 to 50%), and 0.2, 0.45 and 0.7 eV for He, S and Ar (about 20%). Br's is 0.7 eV, as large as its typical value. A smaller difference between two hosts may be chance. This sort of case hasn't been checked against measurements. For H in metallic glasses, the same calculation mostly gave barriers that were too high, by 30 to 80%, and too low a D."], "members": [{"member": "amorphous TiN", "r²SCAN": 0.89, "PBEsol": 0.85, "RPBE": 1.03}, {"member": "amorphous MoN", "note": "Its record lists doubts.", "r²SCAN": 0.95, "PBEsol": 0.91, "RPBE": 1.15}, {"member": "amorphous TaN", "note": "Its record lists doubts.", "r²SCAN": 0.7, "PBEsol": 0.69, "RPBE": 0.89}, {"member": "amorphous WN", "r²SCAN": 0.76, "PBEsol": 0.72, "RPBE": 0.96}], "agreement": {"margin": 0.05, "all methods": {"on_each_member's_sign": {"agree": 4, "disagree": 0}, "on_each_pair's_order": {"agree": 5, "disagree": 0, "too_close_to_tell": 1}}, "PBEsol against r²SCAN": {"on_each_member's_sign": {"agree": 4, "disagree": 0}, "on_each_pair's_order": {"agree": 5, "disagree": 0, "too_close_to_tell": 1}, "mean_difference": -0.0325, "mean_absolute_difference_as_percent_of_the_mean_size": 3.9, "mean_absolute_difference_in_changes_between_members_as_percent_of_their_mean_size": 10.2}, "RPBE against r²SCAN": {"on_each_member's_sign": {"agree": 4, "disagree": 0}, "on_each_pair's_order": {"agree": 6, "disagree": 0}, "mean_difference": 0.182, "mean_absolute_difference_as_percent_of_the_mean_size": 22.1, "mean_absolute_difference_in_changes_between_members_as_percent_of_their_mean_size": 21.6}}}, {"quantity": "the activation energy of permeation: the highest saddle on the lowest endless chain, from the element's gas (or diamond, or α-boron), in eV", "methods_and_checks": ["Plane-wave PAW DFT in VASP 6.6.1, as means over periodic cells of 100 to 120 atoms that learned potentials quenched. The learned potential PET-MAD-S 1.6 mapped the guest's sites and hops. r²SCAN chose among them, and relaxed the lowest site and the highest saddle. PBEsol and RPBE are single points on those structures, scaled to their own volumes of the host, and may themselves prefer others. No value includes vibrations, and the search can miss a lower site or chain. Between the cells of one glass, the activation energy of diffusion has a standard deviation of about 15%. The solution energy's is 0.06 eV for H in alloys and 0.2 eV in nitrides and carbides (of a typical 0.4 eV), 0.2 to 0.3 eV for N, O and F (about 10%), 0.3 to 0.4 eV for B, C and Cl (35 to 50%), and 0.2, 0.45 and 0.7 eV for He, S and Ar (about 20%). Br's is 0.7 eV, as large as its typical value. A smaller difference between two hosts may be chance. This sort of case hasn't been checked against measurements. For H in metallic glasses, the same calculation mostly gave barriers that were too high, by 30 to 80%, and too low a D."], "members": [{"member": "amorphous TiN", "r²SCAN": 3.05, "PBEsol": 2.89, "RPBE": 3.09}, {"member": "amorphous MoN", "note": "Its record lists doubts.", "r²SCAN": 3.94, "PBEsol": 3.73, "RPBE": 3.97}, {"member": "amorphous TaN", "note": "Its record lists doubts.", "r²SCAN": 3.87, "PBEsol": 3.69, "RPBE": 3.99}, {"member": "amorphous WN", "r²SCAN": 3.71, "PBEsol": 3.71, "RPBE": 3.83}], "agreement": {"margin": 0.05, "all methods": {"on_each_member's_sign": {"agree": 4, "disagree": 0}, "on_each_pair's_order": {"agree": 3, "disagree": 0, "too_close_to_tell": 3}}, "PBEsol against r²SCAN": {"on_each_member's_sign": {"agree": 4, "disagree": 0}, "on_each_pair's_order": {"agree": 3, "disagree": 0, "too_close_to_tell": 3}, "mean_difference": -0.137, "mean_absolute_difference_as_percent_of_the_mean_size": 3.8, "mean_absolute_difference_in_changes_between_members_as_percent_of_their_mean_size": 23.0}, "RPBE against r²SCAN": {"on_each_member's_sign": {"agree": 4, "disagree": 0}, "on_each_pair's_order": {"agree": 5, "disagree": 0, "too_close_to_tell": 1}, "mean_difference": 0.0775, "mean_absolute_difference_as_percent_of_the_mean_size": 2.1, "mean_absolute_difference_in_changes_between_members_as_percent_of_their_mean_size": 12.4}}}, {"quantity": "the activation energy of diffusion: the highest saddle on the lowest endless chain, over the lowest site, in eV", "methods_and_checks": ["Plane-wave PAW DFT in VASP 6.6.1, as means over periodic cells of 100 to 120 atoms that learned potentials quenched. The learned potential PET-MAD-S 1.6 mapped the guest's sites and hops. r²SCAN chose among them, and relaxed the lowest site and the highest saddle. PBEsol and RPBE are single points on those structures, scaled to their own volumes of the host, and may themselves prefer others. No value includes vibrations, and the search can miss a lower site or chain. Between the cells of one glass, the activation energy of diffusion has a standard deviation of about 15%. The solution energy's is 0.06 eV for H in alloys and 0.2 eV in nitrides and carbides (of a typical 0.4 eV), 0.2 to 0.3 eV for N, O and F (about 10%), 0.3 to 0.4 eV for B, C and Cl (35 to 50%), and 0.2, 0.45 and 0.7 eV for He, S and Ar (about 20%). Br's is 0.7 eV, as large as its typical value. A smaller difference between two hosts may be chance. This sort of case hasn't been checked against measurements. For H in metallic glasses, the same calculation mostly gave barriers that were too high, by 30 to 80%, and too low a D."], "members": [{"member": "amorphous TiN", "r²SCAN": 2.16, "PBEsol": 2.04, "RPBE": 2.05}, {"member": "amorphous MoN", "note": "Its record lists doubts.", "r²SCAN": 2.98, "PBEsol": 2.82, "RPBE": 2.82}, {"member": "amorphous TaN", "note": "Its record lists doubts.", "r²SCAN": 3.17, "PBEsol": 3.01, "RPBE": 3.1}, {"member": "amorphous WN", "r²SCAN": 2.96, "PBEsol": 2.98, "RPBE": 2.88}], "agreement": {"margin": 0.05, "all methods": {"on_each_member's_sign": {"agree": 4, "disagree": 0}, "on_each_pair's_order": {"agree": 4, "disagree": 0, "too_close_to_tell": 2}}, "PBEsol against r²SCAN": {"on_each_member's_sign": {"agree": 4, "disagree": 0}, "on_each_pair's_order": {"agree": 4, "disagree": 0, "too_close_to_tell": 2}, "mean_difference": -0.105, "mean_absolute_difference_as_percent_of_the_mean_size": 4.1, "mean_absolute_difference_in_changes_between_members_as_percent_of_their_mean_size": 19.0}, "RPBE against r²SCAN": {"on_each_member's_sign": {"agree": 4, "disagree": 0}, "on_each_pair's_order": {"agree": 5, "disagree": 0, "too_close_to_tell": 1}, "mean_difference": -0.105, "mean_absolute_difference_as_percent_of_the_mean_size": 3.7, "mean_absolute_difference_in_changes_between_members_as_percent_of_their_mean_size": 9.8}}}]}